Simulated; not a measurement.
{"formula": "K5Li2PrF10", "space_group": "Pnma", "property": "refractive index and optical absorption", "method": {"name": "r²SCAN by independent particles, moved to HSE06's gap, without excitons, local fields, phonons or spin–orbit coupling", "program": "our DFT code", "known_error": "We have no test with 4f electrons held in the core, and in our tests on 54 other crystals with direct gaps over 1.2 eV, it missed the refractive index measured below the gap by 3% on average."}, "notes": ["The 4f electrons of Pr are held in the core, so every transition from or to them is missing, and the real crystal can absorb light below these onsets.", "The onsets rest on HSE06's gap, which is too narrow in such halides, and leave out excitons, which lower a real edge and so take back part of that error. In our tests on five, that gap lay from 1.5 eV under the measured edge of absorption to 0.3 above it.", "The remaining notes are on the crystal's structure and ground state.", "Pr is calculated as trivalent, with its 4f electrons held in the core, so their moment and levels are left out. Its PAW file is pslibrary's, regenerated with an added f projector that was set by agreement with VASP.", "Pr's filled 4f level can really lie above the anions' bands, and narrow the gap greatly.", "The gap in r²SCAN is usually too narrow, unless a real 4f level lies inside it."], "structure": {"cell": {"a": 20.516, "b": 7.776, "c": 6.889}, "sites": [["K", "4c", 0.1391, 0.25, 0.0596], ["K", "8d", 0.0435, 0.5214, 0.7465], ["K", "8d", 0.2169, 0.0268, 0.5734], ["Li", "4c", 0.0777, 0.25, 0.4691], ["Li", "4c", 0.3254, 0.25, 0.3386], ["Pr", "4c", 0.3925, 0.25, 0.7589], ["F", "4c", 0.1261, 0.25, 0.6861], ["F", "4c", 0.2393, 0.25, 0.2909], ["F", "4c", 0.2785, 0.25, 0.8084], ["F", "4c", 0.3683, 0.25, 0.1065], ["F", "4c", 0.4826, 0.25, 0.5382], ["F", "4c", 0.4916, 0.25, 0.9541], ["F", "8d", 0.0898, 0.0435, 0.3421], ["F", "8d", 0.1486, 0.5737, 0.9915]], "relaxed_in": "r²SCAN", "starting_structure": "a measured one from the Crystallography Open Database"}, "values": {"refractive_index_at_long_wavelengths": 1.43, "electronic_permittivity": 2.06, "refractive_index_at_589_nm": 1.44, "birefringence_at_long_wavelengths": 0.002, "birefringence_at_589_nm": 0.002, "abbe_number": 100, "onset_of_direct_absorption_at_1_per_μm_eV": 8.94, "onset_above_band_gap_eV": 0.13, "onset_of_direct_absorption_at_10_per_μm_eV": 9.67, "direct_absorption_at_589_nm_per_μm": 0, "efficiency_of_an_ideal_solar_cell_0.5_μm_thick_by_direct_absorption_percent": 0.0}, "ground_state": {"method": "r²SCAN", "program": "our DFT code", "energy_above_hull_meV_per_atom": 0, "magnetic_order_without_4f_moments": "none"}, "notes_on_the_results": {"notes": ["Every transition is moved up by 1.32 eV, which makes the least direct gap 8.81 eV, as in HSE06. That is also its band gap.", "The transition across r²SCAN's least direct gap, at Γ, is weak: its Kane energy 2|p|²/m is 0.59 eV, as a mean over polarisations (1.8 along a, 0.00 along b and 0.00 along c). The first transition at that point whose mean Kane energy is 1 eV or more lies 0.12 eV higher.", "Some polarisation reaches 1 per μm at 8.85 eV, and at 8.97 eV all of them do, a spread of 0.12 eV. By axis, it is first reached at 8.85 eV along a, 8.97 eV along b and 8.94 eV along c.", "Up to 16 eV, the mean ε₂, smoothed by 0.1 eV, has a peak of 2.6 at 12.0 eV."]}, "run_times": {"this_property": ["Our DFT code, HSE06 single point with band energies (72 atoms, 9 k-points, bands at 7 k-points): 16 min on 32 vCPUs (Intel Xeon).", "Our DFT code, r²SCAN single point with independent-particle optics (72 atoms, 18 k-points, 544 bands, k·p interpolation between the k-points): 3.1 min on 16 vCPUs (Intel Xeon).", "Our DFT code, r²SCAN single point with independent-particle optics (72 atoms, 18 k-points, 1 k-point for the optics, 187 empty bands): 1.8 min on 16 vCPUs (Intel Xeon).", "Together these used 10 vCPU-hours."]}}